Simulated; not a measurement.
{"property": "how strain changes a hop's barrier", "host": "bcc Ta", "formula": "Ta", "defect": "Ti on a site of Ta paired with a vacancy of Ta", "symbol": "Ti_Ta–v_Ta", "method": "Plane-wave PAW DFT in our DFT code, in a supercell of 128 sites with 4×4×4 k-points, Methfessel–Paxton smearing of 0.2 eV and the defect's own symmetry, at 0 K and without vibrations, dispersion or spin–orbit coupling. The starts are the lowest form and the highest saddle of the lowest path for long-range travel that a search with elastic bands had found in r²SCAN, without strain and with an older build. That path keeps the vacancy within 4.7 Å of the guest. PBEsol relaxed the atoms to 0.005 eV/Å without strain, and to 0.01 at each strain of the series. The saddle, to twice those forces, came from a minimum-mode search on 2×2×2 k-points that tested its curvature and order once but not its ends, and was mostly followed by relaxations across that mode and our own Newton steps along it. r²SCAN and RPBE each moved the atoms again, without strain. Each method has its own lattice and elastic constants, and its cutoff's middle is 390 eV in PBEsol, 450 eV in r²SCAN and 390 eV in RPBE. Each relaxed cell was searched for lower electronic states of that symmetry. A strained one starts from the unstrained structure and magnetic order, so another form may come lower under strain. Dipoles come from the stress less the perfect supercell's, averaged over the defect's own symmetry.", "known_error": "This kind missed its check against measurements. The main methods missed five measured migration volumes, all small and four of them in metals, by 93% of their mean size on average, and one in its sign. PBEsol came within 15% on average of ten activation volumes of diffusion in Cu, Ag, Au and Al, but those are mostly the vacancy's formation. Five interstitials' anisotropies at rest in bcc metals came within 4% on average, though four were measured only as one range. No compound or saddle's anisotropy was checked. The k-mesh suits the barrier and the migration volume, in which its error mostly cancels, but is coarse for each state's own relaxation volume and dipole. ", "definitions": "Strain and stress are positive in tension. The conventional cell's a lies along x and its b in the plane of x and y, and tensors are listed as xx, yy, zz, yz, xz and xy. The elastic dipole is minus the formation energy's slope in the strain, with the atoms' chemical potentials fixed. The relaxation volume is that energy's slope in the pressure, where 1 Å³ is 6.24 meV/GPa. It's the crystal's change of volume at a fixed number of sites. An atom's listed neighbours are only its nearest, and may leave out bonds that are over about a tenth longer. So these volumes and the series leave out the new site that a vacancy's atom may take elsewhere, which its formation volume and enthalpy would include. The barrier is the saddle's energy over the lowest form's, which needn't lie beside it, and leaves out the defect's formation. The migration dipole is the saddle's less the mean over the lowest form's orientations, and a positive migration volume means that pressure raises the barrier. Under biaxial strain the crystal is a film on the named plane with a free face, and under uniaxial stress a bar along the named direction with free sides, both by linear elasticity. Slopes are for the printed orientation under each equivalent plane or direction. The series takes at each sign the one that lowers the energy most, as if the defect could turn, and does so for the form and the saddle separately, so it gives the easiest copy of this hop, which needn't be enough for long-range travel. The barrier's slopes hold only while a strain splits the lowest form's orientations by less than kT.", "notes": ["Another form lay within 0.15 eV of the lowest, and could fall below it under strain."], "host_crystal": {"space_group": "Im-3m", "a_b_c_Å": {"PBEsol": [3.281, 3.281, 3.281], "r²SCAN": [3.304, 3.304, 3.304], "RPBE": [3.339, 3.339, 3.339]}, "volume_per_atom_Å3": {"PBEsol": 17.65, "r²SCAN": 18.04, "RPBE": 18.61}, "bulk_modulus_GPa": {"PBEsol": 206, "r²SCAN": 201, "RPBE": 186}, "elastic_constants_in_PBEsol_GPa": {"C11": 286, "C12": 166, "C44": 77}}, "lowest_form": {"structure_in_PBEsol": {"point_group_within_0.04_Å": "3m", "in_words": "One Ti has 10 Ta at 2.82 to 3.06 Å, and lies 0.29 Å from a site of Ta, which in the perfect crystal has 8 neighbours at a mean 2.84 Å. A site of Ta, which in the perfect crystal has 8 neighbours at a mean 2.84 Å, is empty, with 1 Ti at 2.56 Å and 7 Ta at 2.67 to 2.70 Å from its middle.", "nearest_atoms_Å": ["Ti -0.74 -0.74 0.74", "Ta 2.28 2.28 -2.28", "Ta 2.29 -0.82 -2.29", "Ta 2.29 2.29 0.82", "Ta -0.82 2.29 -2.29", "Ta 2.30 -0.82 0.82", "Ta -0.82 2.30 0.82", "Ta -0.82 -0.82 -2.30", "Ta -2.64 0.74 -0.74", "Ta 0.74 0.74 2.64", "Ta 0.74 -2.64 -0.74", "Ta -2.51 -2.51 -0.74", "Ta 0.74 -2.51 2.51", "Ta -2.51 0.74 2.51", "Ta -2.51 -2.51 2.51"]}, "Bader_charges_and_volumes_in_PBEsol": "Ti +0.87 e and 12.7 Å³", "elastic_dipole_eV": {"PBEsol": [-11.3, -11.3, -11.3, 0.4, 0.4, -0.4], "r²SCAN": [-11.2, -11.2, -11.2, 0.4, 0.4, -0.4], "RPBE": [-10.3, -10.3, -10.3, 0.4, 0.4, -0.4]}, "relaxation_volume_Å3": {"PBEsol": -8.8, "r²SCAN": -8.9, "RPBE": -8.9}}, "saddle": {"structure_in_PBEsol": {"point_group_within_0.04_Å": "m", "in_words": "One Ti has 8 Ta at 2.78 to 2.93 Å, and lies on a site of Ta, which in the perfect crystal has 8 neighbours at a mean 2.84 Å. One Ta lies between the sites, with 5 Ta at 2.75 to 2.81 Å and 1 Ti at 2.78 Å. A site of Ta, which in the perfect crystal has 8 neighbours at a mean 2.84 Å, is empty, with 4 Ta at 2.68 to 2.71 Å, 2 Ta at 2.87 Å and 1 Ti at 2.90 Å from its middle. A site of Ta, which in the perfect crystal has 8 neighbours at a mean 2.84 Å, is empty, with 7 Ta at 2.64 to 2.87 Å from its middle.", "nearest_atoms_Å": ["Ti -1.92 -0.61 0.61", "Ta 0.63 0.18 -0.18", "Ta -0.08 -2.12 2.12", "Ta -1.73 2.56 0.53", "Ta -1.73 -0.53 -2.56", "Ta 1.39 2.58 -2.58", "Ta 3.02 0.96 2.16", "Ta 3.02 -2.16 -0.96", "Ta -1.74 2.59 -2.59", "Ta 3.04 -2.18 2.18", "Ta -0.17 1.01 2.31", "Ta -0.17 -2.31 -1.01", "Ta 1.46 2.73 0.60", "Ta -3.44 1.05 2.25", "Ta -3.44 -2.25 -1.05", "Ta 1.46 -0.60 -2.73", "Ta -3.52 1.02 -1.02", "Ta -3.46 -2.26 2.26", "Ta 3.17 1.02 -1.02"]}, "Bader_charges_and_volumes_in_PBEsol": "Ti +0.83 e and 11.8 Å³; Ta -0.09 e and 21.1 Å³", "elastic_dipole_eV": {"PBEsol": [-11.5, -11.6, -11.6, 2.3, -1.8, 1.8], "r²SCAN": [-11.6, -11.6, -11.6, 1.7, -1.3, 1.3], "RPBE": [-10.5, -10.5, -10.5, 1.8, -1.4, 1.4]}, "relaxation_volume_Å3": {"PBEsol": -9.0, "r²SCAN": -9.2, "RPBE": -9.0}}, "hop": {"largest_moves_between_its_ends": "Ta by (-1.5, 1.4, -1.4) Å", "barrier_eV": {"PBEsol": 0.74, "r²SCAN": 0.83, "RPBE": 0.75}, "migration_dipole_eV": {"PBEsol": [-0.2, -0.3, -0.3, 2.3, -1.8, 1.8], "r²SCAN": [-0.4, -0.4, -0.4, 1.7, -1.3, 1.3], "RPBE": [-0.2, -0.1, -0.1, 1.8, -1.4, 1.4]}, "migration_volume_Å3": {"PBEsol": -0.2, "r²SCAN": -0.3, "RPBE": -0.1}, "slopes_of_the_barrier": {"meV_per_%_of_biaxial_strain": {"(1 1 0), (1 0 -1)": {"PBEsol": 41, "r²SCAN": 31, "RPBE": 30}, "(1 -1 0), (1 0 1)": {"PBEsol": -34, "r²SCAN": -24, "RPBE": -28}, "(0 1 -1)": {"PBEsol": -44, "r²SCAN": -30, "RPBE": -35}, "(0 1 1)": {"PBEsol": 49, "r²SCAN": 39, "RPBE": 39}}, "meV_per_%_of_strain_under_uniaxial_stress": {"[1 0 0]": {"PBEsol": 0, "r²SCAN": 1, "RPBE": 1}, "[0 1 0], [0 0 1]": {"PBEsol": 1, "r²SCAN": 1, "RPBE": 0}}}, "classical_rates_with_an_assumed_prefactor_of_1e13_per_s": {"at_400_°C": {"log10_of_hops_per_s": {"PBEsol": 7.4, "r²SCAN": 6.8, "RPBE": 7.4}, "factor_at_1_GPa_of_pressure": {"PBEsol": 1.0, "r²SCAN": 1.0, "RPBE": 1.0}, "range_of_the_methods_in_decades": 0.6}}}, "agreement_of_the_methods": "Each of the defect's volumes and slopes has 3 methods. Of the 6 that aren't close to zero, they agree on every sign, and their range is a median 23% of the largest size. A repeat with PBEsol in VASP gave no value of the migration volume. Its run didn't finish.", "series_in_PBEsol": {"hydrostatic_pressure": {"volume_change_%": [-1.5, 0.0, 1.5], "pressure_GPa": [3.18, 0.0, -3.0], "lowest_form": {"mean_distance_from_Ti_to_its_10_nearest_Ta_Å": [2.918, 2.936, 2.954], "mean_distance_from_an_empty_site_of_Ta_to_its_neighbours_Å": [2.653, 2.672, 2.692]}, "saddle": {"mean_distance_from_Ti_to_its_8_nearest_Ta_Å": [2.814, 2.83, 2.846], "mean_distance_from_an_empty_site_of_Ta_to_its_neighbours_less_any_that_has_left_its_site_Å": [2.75, 2.768, 2.785]}, "barrier_eV": [0.74, 0.745, 0.749]}, "biaxial_strain_on_(1 1 0)_unless_another_is_named": {"strain_%": [-2.0, -1.0, 0.0, 1.0, 2.0], "stress_GPa": [-6.45, -3.11, 0.0, 2.81, 5.25], "volume_change_per_unit_strain": 0.96, "lowest_form": {"plane": ["(1 -1 0)", "(1 -1 0)", null, "(1 1 0)", "(1 1 0)"], "mean_distance_from_Ti_to_its_10_nearest_Ta_Å": [2.919, 2.927, 2.936, 2.951, 2.965], "mean_distance_from_an_empty_site_of_Ta_to_its_neighbours_Å": [2.642, 2.657, 2.672, 2.683, 2.692]}, "saddle": {"plane": ["(0 1 1)", "(0 1 1)", null, "(0 1 -1)", "(0 1 -1)"], "mean_distance_from_Ti_to_its_8_nearest_Ta_Å": [2.808, 2.819, 2.83, 2.845, 2.86], "mean_distance_from_an_empty_site_of_Ta_to_its_neighbours_less_any_that_has_left_its_site_Å": [2.754, 2.761, 2.768, 2.785, 2.8]}, "barrier_eV": [0.658, 0.702, 0.745, 0.701, 0.649]}, "uniaxial_stress_along_[1 0 0]_unless_another_is_named": {"strain_%": [-1.0, 0.0, 1.0], "stress_GPa": [-1.66, 0.0, 1.61], "volume_change_per_unit_strain": 0.26, "lowest_form": {"mean_distance_from_Ti_to_its_10_nearest_Ta_Å": [2.932, 2.936, 2.939], "mean_distance_from_an_empty_site_of_Ta_to_its_neighbours_Å": [2.668, 2.672, 2.675]}, "saddle": {"direction": ["[0 1 0]", null, "[1 0 0]"], "mean_distance_from_Ti_to_its_8_nearest_Ta_Å": [2.828, 2.83, 2.836], "mean_distance_from_an_empty_site_of_Ta_to_its_neighbours_less_any_that_has_left_its_site_Å": [2.764, 2.768, 2.771]}, "barrier_eV": [0.74, 0.745, 0.741]}}, "run_times": ["PBEsol relaxation and search for lower states of the perfect supercell, in our DFT code (128 atoms): 106 s on 32 vCPUs (AMD EPYC).", "PBEsol relaxation and search for lower states, in our DFT code (127 atoms): 728 s on 32 vCPUs (AMD EPYC).", "PBEsol relaxations and searches for lower states under strain of the perfect supercell, in our DFT code, 7 runs (128 atoms): 295 to 2,413 s each on 32 vCPUs (AMD EPYC, AMD EPYC 9755, Intel Xeon).", "PBEsol relaxations and searches for lower states under strain, in our DFT code, 3 runs (127 atoms): 1,354 to 9,510 s each on 32 vCPUs (AMD EPYC, Intel Xeon).", "PBEsol saddle search, in our DFT code (127 atoms): 784 s on 32 vCPUs (Intel Xeon).", "PBEsol saddle search and search for lower states, in our DFT code (127 atoms): 3,151 s on 32 vCPUs (Intel Xeon).", "PBEsol saddle searches and searches for lower states under strain, in our DFT code, 3 runs (127 atoms): 2,117 to 16,113 s each on 32 vCPUs (AMD EPYC, Intel Xeon).", "PBEsol saddle searches and searches for lower states under strain, in our DFT code, in which at least one calculation stopped for want of memory (127 atoms): 812 s on 32 vCPUs (Intel Xeon).", "r²SCAN relaxation and search for lower states of the perfect supercell, in our DFT code (128 atoms): 153 s on 32 vCPUs (AMD EPYC).", "r²SCAN relaxation and search for lower states, in our DFT code (127 atoms): 1,985 s on 32 vCPUs (Intel Xeon).", "r²SCAN saddle search and search for lower states, in our DFT code (127 atoms): 2,203 s on 32 vCPUs (Intel Xeon).", "RPBE relaxation and search for lower states of the perfect supercell, in our DFT code (128 atoms): 99 s on 32 vCPUs (AMD EPYC).", "RPBE relaxation and search for lower states, in our DFT code (127 atoms): 944 s on 32 vCPUs (AMD EPYC).", "RPBE saddle search and search for lower states, in our DFT code (127 atoms): 986 s on 32 vCPUs (Intel Xeon)."]}